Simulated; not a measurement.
{"formula": "KHCO3", "space_group": "P2_1/c", "property": "relaxed structure and formation energy", "method": {"name": "r²SCAN+rVV10", "program": "dft", "known_error": "On molecular and organic crystals with hydrogen in our tests, none with a Hubbard U, it put 14 formation energies 0.1 eV per atom below their measured enthalpies, and made volumes 5% too small, on average. Its competing phases and elements may have used one too. Put on one zero, their energies agreed within 0.13 meV per atom in nine of ten, but about one magnetic run in fifty ended in another state."}, "notes": ["A learned potential took the relaxation's first steps, and DFT finished it. No distortion of lower symmetry was looked for, except any that an order of spins or orbitals brings, so the crystal may be unstable against one.", "The hull is built from a list of measured and predicted phases of these elements, in the same method. Most of those were relaxed by a learned potential and then loosely by DFT, which in a few left the potential's cell as it was.", "A label such as O1 counts that element's sites, in the structure's order.", "The formation energy is relative to bcc K, H₂ molecules, graphite and O₂ molecules.", "The gap in r²SCAN+rVV10 is typically 20 to 30% too narrow, by our tests."], "values": {"formation_energy_eV_per_atom": -1.664, "energy_above_hull_meV_per_atom": 0, "cohesive_energy_eV_per_atom": 4.92, "band_gap_eV": 5.86, "gap_is_direct": true, "least_direct_gap_eV": 5.86, "density_g_per_cm3": 2.28, "volume_Å3_per_atom": 12.14, "magnetic_order": "none", "dimensions_of_bonding": 2, "is_polar": false, "nearest_neighbours_Å": {"H–O": 1.02, "C–O": 1.25, "K–O": 2.67}, "neighbours": {"K": "8 O at 2.67 to 2.98 Å", "H": "1 O at 1.02 Å, facing 1 O at 1.55 Å (O–H···O 173°)", "C": "3 O (1 at 1.25, 1 at 1.27 and 1 at 1.35 Å)", "O1": "1 C at 1.25 Å and 4 K at 2.67 to 2.98 Å", "O2": "1 H at 1.02 Å, 1 C at 1.35 Å and 2 K at 2.77 and 2.84 Å", "O3": "1 C at 1.27 Å and 2 K at 2.70 and 2.75 Å"}, "shortest_distances_of_other_pairs_Å": {"K–C": 3.16, "K–K": 3.62}, "lowest_mixture_of_other_formulas": [{"formula": "K2C2O5", "space_group": "P2_1", "share_of_atoms": 0.75, "formation_energy_eV_per_atom": -1.807, "structure_is_from": "our own calculations"}, {"formula": "H2O", "space_group": "R-3", "share_of_atoms": 0.25, "formation_energy_eV_per_atom": -1.067, "structure_is_from": "the Materials Project"}], "energy_above_that_mixture_meV_per_atom": -42}, "measured": ["Measured at an unlisted temperature: a = 3.709 Å, b = 5.630 Å, c = 15.144 Å and β = 103.77° (Allan et al., American Mineralogist, 2007; COD 9010243). That crystal had deuterium in place of hydrogen. The relaxed volume is 5.2% smaller. In the measured cell, the relaxed fractional coordinates put every atom within 0.09 Å of its measured place.", "The measured refractive index is 1.482, for light polarised along b (quoted by Fleischer et al., U.S. Geological Survey Bulletin 1627, 1984). In this crystal's measurements, a, b and c should be those of about 3.71, 5.63 and 15.14 Å. They haven't been renamed to suit the calculated cell, which may name its axes otherwise, as may the papers.", "The measured quadrupole coupling of its K atoms is 1.5 ± 0.2 MHz, for ³⁹K, by nuclear magnetic resonance (Ezzatpour Ghadim et al., ChemistryOpen, 2026).", "The measured isotropic chemical shift of its C atoms is 161.6 ppm, relative to tetramethylsilane, by magic-angle-spinning NMR, on a powder (Ezzatpour Ghadim et al., ChemistryOpen, 2026).", "The measured asymmetry of the field gradient of its K atoms is 0.24, by nuclear magnetic resonance (Ezzatpour Ghadim et al., ChemistryOpen, 2026).", "Measured: density 2.17 g/cm³ (kalicinite).", "Measured: density 2170 kg/m³ (298 K).", "Measured: formation enthalpy -963.2 kJ/mol (298 K).", "Measured: formation enthalpy -229.3 kcal/mol, or -1.657 eV/atom (298 K).", "Measured: formation enthalpy -1.664 eV/atom (298 K).", "Measured: volume 12.80 Å³/atom (diffraction).", "Measured: volume 12.78 Å³/atom (diffraction)."], "structure": {"cell": {"a": 3.62, "b": 5.572, "c": 14.984, "beta": 105.48}, "sites": [["K", "4e", 0.0364, 0.0363, 0.166], ["H", "4e", 0.4818, 0.6948, 0.014], ["C", "4e", 0.3761, 0.5266, 0.1182], ["O", "4e", 0.2816, 0.5473, 0.1923], ["O", "4e", 0.4213, 0.7328, 0.0748], ["O", "4e", 0.4321, 0.1703, 0.5816]], "relaxed_in": "r²SCAN+rVV10", "before_relaxation": {"source": "a measured one, of the deuterated compound, from the Crystallography Open Database", "space_group": "P2_1/c", "cell": {"a": 3.709, "b": 5.63, "c": 15.144, "beta": 103.77}, "sites": [["K", "4e", 0.0342, 0.03, 0.1681], ["H", "4e", 0.4798, 0.694, 0.0149], ["C", "4e", 0.385, 0.52, 0.1225], ["O", "4e", 0.289, 0.539, 0.1945], ["O", "4e", 0.428, 0.722, 0.0785], ["O", "4e", 0.439, 0.177, 0.5835]]}}, "notes_on_the_results": {"notes": ["Its volume ends 5% smaller than in the measured structure from which it began. The calculation leaves out thermal and zero-point expansion.", "The strongest bonds, judged by their lengths, form layers, and the shortest contact between those is H–O at 1.55 Å. Between atoms other than H it is O–O at 2.56 Å.", "Another structure of this formula, one from the Materials Project in space group P-1, is level with the crystal, and has nearly the same volume.", "The relaxed crystal is itself among the listed phases, one from the Materials Project, and the Materials Project or the COD lists a sample in its space group.", "No moments survive from a start with parallel spins.", "The band gap is direct, at Γ."]}, "run_times": {"relaxation_and_ground_state": ["r²SCAN+rVV10 single point (24 atoms, 30 k-points, spin-polarised): 7 s on 16 vCPUs (AMD EPYC).", "r²SCAN+rVV10 relaxation, 2 runs (24 atoms): 14 s (140 k-points, 2 steps) and 18 s (30 k-points, 12 steps) on 16 vCPUs (AMD EPYC).", "r²SCAN+rVV10 single point with band energies (24 atoms, 30 k-points, bands at 70 k-points): 9 s on 16 vCPUs (AMD EPYC).", "r²SCAN+rVV10 single point with band energies (24 atoms, 30 k-points, bands at 5 k-points): 8 s on 4 vCPUs (AMD EPYC).", "Together these used 13 vCPU-minutes."]}}